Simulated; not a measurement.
{"formula": "Ni6SbAs", "space_group": "P4/mmm", "property": "electric field gradients and quadrupole couplings", "method": {"name": "r²SCAN", "program": "our DFT code", "known_error": "In our tests on 74 crystals, none a known magnet or with a U, 83 quadrupole couplings lay typically 10% from the measured ones, but small ones can be far off, and in four salts with nearly degenerate d orbitals Fe's Mössbauer splittings were mostly 1.6 to 3 times too large."}, "notes": ["The gradients are for atoms at rest. Vzz is the tensor's principal value of largest size. A coupling is the size of eQVzz/h, for the isotope's tabulated quadrupole moment Q (Stone, IAEA, INDC(NDS)-0833, 2021). A site's number counts its element's sites in the structure's order.", "Spin–orbit coupling is left out, which can move the gradients at and beside Sb. In our tests it moved some heavy elements' by next to nothing, and Bi's in Bi₂Se₃ by over half.", "The gradients are those of the magnetic state, whose order, uneven filling of the orbitals or slight distortion can give a site a gradient or an asymmetry that the structure's symmetry forbids. Where it makes a site's atoms differ, the largest is given. An NQR line leaves out the hyperfine field of that order, which would split it."], "caution": "Some of these results are doubtful; see the notes after them.", "values": {"sites": {"Ni1": {"Vzz_1e21_V_per_m2": -5.79, "asymmetry": 0.0, "isotope": "61Ni", "quadrupole_coupling_size_MHz": 22.7, "highest_NQR_line_MHz": 11.3}, "Ni2": {"Vzz_1e21_V_per_m2": -6.1, "asymmetry": 0.0, "isotope": "61Ni", "quadrupole_coupling_size_MHz": 23.9, "highest_NQR_line_MHz": 12.0}, "Ni3": {"Vzz_1e21_V_per_m2": -5.97, "asymmetry": 0.03, "isotope": "61Ni", "quadrupole_coupling_size_MHz": 23.4, "highest_NQR_line_MHz": 11.7}, "Sb": {"Vzz_1e21_V_per_m2": 1.06, "asymmetry": 0.0, "isotope": "121Sb", "quadrupole_coupling_size_MHz": 13.9, "highest_NQR_line_MHz": 4.16}, "As": {"Vzz_1e21_V_per_m2": -0.89, "asymmetry": 0.0, "Vzz_axis": "along c", "isotope": "75As", "quadrupole_coupling_size_MHz": 6.67, "highest_NQR_line_MHz": 3.33}}}, "structure": {"cell": {"a": 3.639, "c": 7.213}, "sites": [["Ni", "1a", 0, 0, 0], ["Ni", "1b", 0, 0, 0.5], ["Ni", "4i", 0, 0.5, 0.2618], ["Sb", "1c", 0.5, 0.5, 0], ["As", "1d", 0.5, 0.5, 0.5]], "relaxed_in": "r²SCAN", "starting_structure": "a calculated one from the Alexandria database"}, "ground_state": {"method": "r²SCAN", "program": "our DFT code", "energy_above_hull_meV_per_atom": 68, "magnetic_order": "ferromagnetic", "kind_of_order_is_decided_in_this_method": false}, "notes_on_the_results": {"notes": ["By Löwdin's projections, As's p orbital along the axis of Vzz holds 1.26 electrons, and the two across it 1.26 each on average. These counts move charge from anions to cations, so they compare only between sites with like neighbours, and to about 0.03 electron. In our tests an imbalance of under 0.2 electron followed the gradient poorly.", "The gradient at Ni1, Ni2 and Ni3 is less sure than the known error says. In our repeats of gradients over 0.3 × 10²¹ V/m² that passed our other checks, our DFT code's and VASP's sizes differed by over a quarter at 17 of 48 sites of Ni and 12 of 44 of Ir, against 4% of all others.", "At Ni1, Ni2, Ni3 and Sb, a coarser mesh of k-points may change the gradient by up to a quarter, or by 0.04 × 10²¹ V/m² where it is small.", "The remaining notes are on the crystal's structure and ground state.", "The magnetic order is undecided, since the lowest states are too close to rank with confidence. DFT often gives a metal weak moments that the real one lacks, so this one's may not be real."]}, "run_times": {"this_property": ["Our DFT code, r²SCAN single point with electric field gradients, 2 runs (8 atoms, spin-polarised): 2.6 min (1,960 k-points) and 3.8 min (3,872 k-points) on 16 vCPUs.", "Our DFT code, r²SCAN single point (8 atoms, 968 k-points, spin-polarised): 5.4 min on 4 vCPUs (Intel Xeon).", "Together these used 2.1 vCPU-hours."]}}